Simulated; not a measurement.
{"formula": "Pd4Ag2Au5", "space_group": "P-1", "property": "Mössbauer parameters", "of": {"nucleus": "197Au"}, "method": {"name": "r²SCAN", "program": "dft", "known_error": "Those of linear gold(I) were 11 to 38% too small, and those of square-planar gold(III) up to 1.9 mm/s off, most of all where the measured one is near zero."}, "notes": ["Spin–orbit coupling is left out, which can move the gradients at and beside Au. In our tests it moved some heavy elements' by next to nothing, and Bi's in Bi₂Se₃ by over half."], "caution": "Some of these results are doubtful; see the notes after them.", "structure": {"cell": {"a": 4.938, "b": 4.967, "c": 7.527, "alpha": 89.65, "beta": 83.8, "gamma": 80.27}, "sites": [["Pd", "2i", 0.1845, 0.6352, 0.2717], ["Pd", "2i", 0.4563, 0.0904, 0.1826], ["Ag", "2i", 0.0869, 0.8176, 0.6369], ["Au", "1a", 0, 0, 0], ["Au", "2i", 0.276, 0.4496, 0.9097], ["Au", "2i", 0.3628, 0.272, 0.5456]], "relaxed_in": "r²SCAN", "starting_structure": "a calculated one from the Alexandria database"}, "values": {"sites": {"Au1": {"isomer_shift_mm_per_s": null, "quadrupole_splitting_mm_per_s": 0.41, "Vzz_1e21_V_per_m2": 3.82, "asymmetry": 0.36, "Vzz_axis": "at 18° to its shortest bond (to Ag)"}, "Au2": {"isomer_shift_mm_per_s": null, "quadrupole_splitting_mm_per_s": 0.26, "Vzz_1e21_V_per_m2": 2.34, "asymmetry": 0.44, "Vzz_axis": "at 14° to its shortest bond (to Pd)"}, "Au3": {"isomer_shift_mm_per_s": null, "quadrupole_splitting_mm_per_s": -0.45, "Vzz_1e21_V_per_m2": -4.15, "asymmetry": 0.38, "Vzz_axis": "at 28° to its shortest bond (to Pd)"}}}, "ground_state": {"method": "r²SCAN", "program": "dft", "energy_above_hull_meV_per_atom": 3, "magnetic_order": "none"}, "notes_on_the_results": {"notes": ["The parameters are for atoms at rest. Velocities are for the γ ray of 77.3 keV. The splitting has the sign of eQVzz, for the ground level's tabulated quadrupole moment Q of +547 mb (Stone, IAEA, INDC(NDS)-0833, 2021). A site's number counts its element's sites in the structure's order.", "At Au1 the isomer shift comes out as +0.32 mm/s.", "At Au1, a coarser mesh of k-points changes the quadrupole splitting by 0.03 mm/s.", "At Au2 the isomer shift comes out as +0.22 mm/s.", "At Au2, a coarser mesh of k-points changes the quadrupole splitting by 0.03 mm/s.", "At Au3 the isomer shift comes out as +0.52 mm/s.", "At Au3, a coarser mesh of k-points changes the quadrupole splitting by 0.03 mm/s.", "By Löwdin's projections in the DFT code, Au1's d orbitals hold 9.76 electrons, and dxy + dx²−y² − (dxz + dyz)/2 − dz² is 0.00, with z along the axis of Vzz; Au2's d orbitals hold 9.75 electrons, and dxy + dx²−y² − (dxz + dyz)/2 − dz² is −0.01, with z along the axis of Vzz; Au3's d orbitals hold 9.77 electrons, and dxy + dx²−y² − (dxz + dyz)/2 − dz² is +0.01, with z along the axis of Vzz. These counts move charge from anions to cations, so they compare only between sites with like neighbours, and to about 0.03 electron. A positive imbalance makes Vzz more positive, but uneven p orbitals, which aren't counted, often outweigh it.", "The isomer shift is against a source in Pt, from the density at the nucleus by a straight line that is fitted to the measured shifts of 12 sites. It misses those by nearly a fifth of their range, so the shift isn't given as a value."]}, "run_times": {"this_property": ["r²SCAN single point with electric field gradients (11 atoms, 1,080 k-points): 42 s on 16 vCPUs (Intel Xeon).", "r²SCAN single point with electric field gradients on a coarser k-mesh as a check (11 atoms, 540 k-points): 34 s on 16 vCPUs (Intel Xeon).", "r²SCAN single point (11 atoms, 540 k-points): 45 s on 16 vCPUs (AMD EPYC).", "Together these used 32 vCPU-minutes."]}}